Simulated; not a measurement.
{"formula": "Sb(TeO3)Cl", "space_group": "Pnma", "property": "phonon spectrum", "method": {"name": "harmonic phonons by finite displacements in r²SCAN+rVV10", "program": "Our DFT code for the forces and phonopy 4.13 for the dynamical matrices, with our own scripts for the force constants, their interpolation and the sums", "known_error": "In our tests of r²SCAN, 11 of 136 crystals with a measured structure had an imaginary mode, and in 7 crystals whose lowest mode was at 20i to 73i cm⁻¹, VASP's lay within 9 cm⁻¹ of it. Those tests had phonopy's usual interpolation, and not this one, which hasn't been tested against measurement. It's least sure for the softest sound waves, which it can make too stiff or too soft, above all in layers, chains or molecules."}, "notes": ["The force constants are from frozen waves at 8 distinct wavevectors, on a superlattice that is at least 10 Å across.", "The LO–TO splitting is from Born charges and ε∞ found by perturbation theory in our DFT code with r²SCAN.", "The optical frequencies at Γ are without the shift of the longitudinal modes.", "The zone's boundary is listed only where a wave doubles the cell.", "A negative frequency is an imaginary one.", "Wavevectors q are in the reciprocal axes of the conventional cell.", "The values leave out spin–orbit coupling.", "The remaining notes are on the crystal's structure and ground state.", "The gap in r²SCAN+rVV10 is typically 20 to 30% too narrow, by our tests."], "caution": "Some of these results are doubtful; see the notes after them.", "structure": {"cell": {"a": 11.17, "b": 5.409, "c": 7.197}, "sites": [["Sb", "4c", 0.2487, 0.25, 0.0773], ["Te", "4c", 0.4297, 0.25, 0.6761], ["Cl", "4c", 0.0787, 0.25, 0.4003], ["O", "4c", 0.2798, 0.25, 0.8003], ["O", "8d", 0.1249, 0.5027, 0.0075]], "relaxed_in": "r²SCAN+rVV10", "starting_structure": "a calculated one from the Materials Project"}, "values": {"has_imaginary_modes": true, "most_imaginary_frequency_cm-1": -50, "most_imaginary_at": "Γ", "highest_frequency_cm-1": 809, "optical_frequencies_at_gamma_cm-1": [-50, -27, 27, 47, 48, 49, 67, 74, 81, 85, 86, 93, 95, 96, 101, 108, 112, 121, 126, 127, 138, 142, 143, 149, 152, 154, 160, 161, 166, 168, 174, 183, 189, 193, 194, 194, 206, 269, 273, 278, 281, 301, 327, 332, 347, 409, 422, 422, 422, 429, 440, 459, 460, 488, 503, 515, 538, 616, 617, 627, 628, 649, 664, 732, 760, 765, 774, 792, 807], "highest_longitudinal_frequency_at_gamma_cm-1": 809, "frequencies_at_zone_boundary_cm-1": {"q = (1/2, 0, 0)": [-40, -40, 20, 20, 32, 32, 45, 45, 48, 48, 76, 76, 91, 91, 98, 98, 102, 102, 112, 112, 122, 122, 136, 136, 147, 147, 150, 150, 151, 151, 173, 173, 173, 173, 178, 178, 196, 196, 200, 200, 271, 271, 279, 279, 329, 329, 345, 345, 414, 414, 422, 422, 436, 436, 460, 460, 496, 496, 538, 538, 616, 616, 627, 627, 656, 656, 754, 754, 779, 779, 803, 803], "q = (0, 0, 1/2)": [-22, -22, 30, 30, 40, 40, 46, 46, 52, 52, 75, 75, 83, 83, 86, 86, 95, 95, 107, 107, 127, 127, 136, 136, 149, 149, 155, 155, 162, 162, 173, 173, 180, 180, 182, 182, 185, 185, 196, 196, 276, 276, 276, 276, 305, 305, 332, 332, 419, 419, 422, 422, 441, 441, 460, 460, 511, 511, 524, 524, 616, 616, 627, 627, 695, 695, 734, 734, 783, 783, 796, 796], "q = (1/2, 0, 1/2)": [-12, -12, 23, 23, 40, 40, 40, 40, 57, 57, 77, 77, 81, 81, 86, 86, 93, 93, 105, 105, 131, 131, 137, 137, 149, 149, 158, 158, 163, 163, 170, 170, 176, 176, 180, 180, 186, 186, 198, 198, 275, 275, 277, 277, 306, 306, 332, 332, 422, 422, 426, 426, 432, 432, 460, 460, 514, 514, 522, 522, 616, 616, 627, 627, 707, 707, 716, 716, 790, 790, 792, 792], "q = (0, 1/2, 1/2)": [43, 43, 45, 45, 55, 55, 60, 60, 76, 76, 80, 80, 83, 83, 93, 93, 108, 108, 111, 111, 130, 130, 140, 140, 147, 147, 152, 152, 164, 164, 168, 168, 175, 175, 184, 184, 245, 245, 246, 246, 276, 276, 276, 276, 283, 283, 289, 289, 425, 425, 429, 429, 471, 471, 472, 472, 491, 491, 499, 499, 640, 640, 656, 656, 718, 718, 728, 728, 768, 768, 791, 791], "q = (1/2, 1/2, 0)": [44, 44, 44, 44, 65, 65, 65, 65, 74, 74, 74, 74, 81, 81, 81, 81, 107, 107, 107, 107, 139, 139, 139, 139, 146, 146, 146, 146, 173, 173, 173, 173, 181, 181, 181, 181, 243, 243, 243, 243, 274, 274, 274, 274, 296, 296, 296, 296, 424, 424, 424, 424, 463, 463, 463, 463, 500, 500, 500, 500, 648, 648, 648, 648, 724, 724, 724, 724, 780, 780, 780, 780], "q = (0, 1/2, 0)": [44, 44, 48, 48, 64, 64, 67, 67, 68, 68, 72, 72, 83, 83, 92, 92, 99, 99, 108, 108, 137, 137, 141, 141, 143, 143, 149, 149, 172, 172, 174, 174, 180, 180, 182, 182, 242, 242, 247, 247, 269, 269, 275, 275, 289, 289, 302, 302, 423, 423, 425, 425, 456, 456, 480, 480, 485, 485, 505, 505, 640, 640, 656, 656, 715, 715, 740, 740, 766, 766, 788, 788], "q = (1/2, 1/2, 1/2)": [46, 46, 46, 46, 60, 60, 60, 60, 76, 76, 76, 76, 86, 86, 86, 86, 111, 111, 111, 111, 135, 135, 135, 135, 149, 149, 149, 149, 166, 166, 166, 166, 181, 181, 181, 181, 245, 245, 245, 245, 275, 275, 275, 275, 287, 287, 287, 287, 427, 427, 427, 427, 471, 471, 471, 471, 496, 496, 496, 496, 647, 647, 647, 647, 722, 722, 722, 722, 780, 780, 780, 780]}, "dispersion_cm-1": {"(ζ, 0, 0)": {"ζ = 0": [-50, -27, 0, 0, 0, 27, 47, 48, 49, 67, 74, 81, 86, 92, 95, 96, 101, 107, 108, 112, 121, 127, 136, 138, 142, 143, 149, 152, 154, 160, 165, 166, 168, 174, 185, 189, 193, 194, 194, 206, 269, 273, 278, 281, 327, 332, 344, 347, 409, 422, 422, 423, 429, 440, 459, 460, 488, 503, 538, 539, 616, 617, 627, 628, 649, 664, 747, 760, 774, 791, 792, 807], "ζ = 1/4*": [-48, -31, 11, 17, 22, 25, 45, 47, 49, 60, 75, 79, 89, 92, 96, 98, 100, 106, 109, 112, 121, 125, 136, 137, 144, 144, 150, 152, 152, 157, 168, 169, 169, 175, 181, 186, 193, 196, 197, 204, 269, 272, 279, 280, 327, 331, 344, 346, 410, 419, 422, 422, 432, 439, 459, 460, 491, 501, 538, 538, 616, 616, 627, 628, 651, 661, 750, 759, 776, 785, 798, 806], "ζ = 1/2": [-40, -40, 20, 20, 32, 32, 45, 45, 48, 48, 76, 76, 91, 91, 98, 98, 102, 102, 112, 112, 122, 122, 136, 136, 147, 147, 150, 150, 151, 151, 173, 173, 173, 173, 178, 178, 196, 196, 200, 200, 271, 271, 279, 279, 329, 329, 345, 345, 414, 414, 422, 422, 436, 436, 460, 460, 496, 496, 538, 538, 616, 616, 627, 627, 656, 656, 754, 754, 779, 779, 803, 803]}, "(0, ζ, 0)": {"ζ = 0": [-50, 0, 0, 0, 27, 47, 48, 49, 67, 74, 81, 85, 86, 93, 95, 96, 101, 108, 112, 121, 126, 127, 138, 138, 142, 143, 149, 152, 154, 160, 161, 166, 168, 183, 183, 189, 193, 194, 194, 206, 273, 278, 278, 281, 301, 327, 332, 347, 409, 422, 422, 429, 437, 440, 459, 460, 488, 503, 515, 538, 616, 627, 628, 649, 664, 731, 732, 760, 765, 774, 792, 807], "ζ = 1/4*": [16, 25, 34, 47, 61, 61, 62, 68, 70, 72, 73, 74, 80, 84, 84, 97, 98, 100, 111, 114, 131, 136, 137, 144, 147, 147, 149, 150, 162, 164, 166, 172, 177, 181, 182, 186, 198, 211, 217, 235, 270, 277, 280, 282, 290, 313, 315, 329, 410, 422, 427, 435, 437, 454, 468, 474, 479, 497, 506, 528, 625, 638, 646, 662, 663, 733, 741, 754, 756, 773, 785, 801], "ζ = 1/2": [44, 44, 48, 48, 64, 64, 67, 67, 68, 68, 72, 72, 83, 83, 92, 92, 99, 99, 108, 108, 137, 137, 141, 141, 143, 143, 149, 149, 172, 172, 174, 174, 180, 180, 182, 182, 242, 242, 247, 247, 269, 269, 275, 275, 289, 289, 302, 302, 423, 423, 425, 425, 456, 456, 480, 480, 485, 485, 505, 505, 640, 640, 656, 656, 715, 715, 740, 740, 766, 766, 788, 788]}, "(0, 0, ζ)": {"ζ = 0": [-50, -27, 0, 0, 0, 27, 47, 48, 49, 67, 74, 82, 85, 86, 93, 95, 96, 101, 108, 112, 126, 127, 134, 142, 143, 149, 152, 154, 160, 161, 166, 168, 174, 179, 183, 189, 193, 194, 194, 206, 269, 273, 278, 281, 301, 327, 332, 347, 409, 422, 422, 422, 429, 454, 459, 460, 503, 507, 515, 538, 616, 617, 627, 628, 664, 732, 732, 760, 765, 774, 792, 809], "ζ = 1/4*": [-42, -20, 3, 26, 32, 35, 44, 47, 51, 59, 71, 81, 81, 86, 90, 92, 95, 100, 105, 109, 127, 129, 142, 142, 145, 146, 147, 154, 156, 166, 170, 173, 174, 176, 182, 187, 189, 191, 194, 202, 271, 274, 278, 279, 301, 317, 331, 341, 412, 422, 422, 426, 428, 451, 459, 460, 507, 511, 514, 534, 616, 617, 627, 628, 675, 722, 731, 741, 772, 787, 790, 805], "ζ = 1/2": [-22, -22, 30, 30, 40, 40, 46, 46, 52, 52, 75, 75, 83, 83, 86, 86, 95, 95, 107, 107, 127, 127, 136, 136, 149, 149, 155, 155, 162, 162, 173, 173, 180, 180, 182, 182, 185, 185, 196, 196, 276, 276, 276, 276, 305, 305, 332, 332, 419, 419, 422, 422, 441, 441, 460, 460, 511, 511, 524, 524, 616, 616, 627, 627, 695, 695, 734, 734, 783, 783, 796, 796]}}, "density_of_states": {"bin_width_cm-1": 50, "percent_of_modes": [7, 16, 13, 15, 4, 8, 4, 0, 7, 6, 3, 0, 5, 2, 4, 6, 0], "percent_imaginary": 0.5}, "mean_frequency_cm-1": null, "zero_point_energy_meV_per_atom": null, "vibrational_entropy_J_per_K_mol_atoms": null, "isochoric_heat_capacity_J_per_K_mol_atoms": null}, "ground_state": {"method": "r²SCAN+rVV10", "program": "our DFT code", "energy_above_hull_meV_per_atom": 0, "magnetic_order": "none"}, "notes_on_the_results": {"notes": ["For the interpolation, each force constant, apart from the dipoles' part, which is summed by Ewald's method, is shared among its pair's periodic images, with weights that fall as the seventh power of their distance, and the shares are then adjusted to meet Born and Huang's conditions of rotational invariance and zero stress. That leaves the modes at the superlattice's own wavevectors as they were calculated.", "There are imaginary modes at 4 of the 8 wavevectors that were calculated. The lowest calculated mode is 50i cm⁻¹ at Γ. It has 64% of its kinetic energy on Cl and 24% on O, and moves the atoms mostly along b. Cl moves furthest. So the crystal would distort at 0 K, unless zero-point motion prevents it. Heat can make such a structure stable, which harmonic phonons can't show.", "The sums over the modes don't count as values, since they need every mode to be real. With every imaginary mode, which is 0.5% of all, taken as a real one of the same size, the sums over the zone give a mean frequency of 295 cm⁻¹, a zero-point energy of 54.9 meV per atom, and at 298 K an entropy of 27.9 and a heat capacity of 20.2 J/(K·mol of atoms). The lowest gap in the spectrum runs from 252 to 265 cm⁻¹.", "The dispersion's lines are in the reciprocal axes of the conventional cell, and run from Γ up to the wave that doubles the primitive cell. A point with * is interpolated, which is least sure for the lowest branches, and can make a real mode imaginary, or an imaginary one real. At ζ = 0 the longitudinal modes have their shift for that direction."]}, "run_times": {"this_property": ["Our DFT code, r²SCAN+rVV10 single point (24 atoms, 32 k-points): 23 s on 4 vCPUs (AMD EPYC).", "Our DFT code, r²SCAN+rVV10 single point, 91 runs: from 7 s (24 atoms, 32 k-points) to 29 s (48 atoms, 16 k-points) on 16 vCPUs, summing to 30 min.", "Our DFT code, r²SCAN DFPT permittivity and Born charges with their ground state (24 atoms, 24 k-points, further k-points of its own for the field's response): 19 s on 16 vCPUs (AMD EPYC).", "phonopy, phonon spectrum and thermal properties from given force constants (24 atoms): 6 s on 4 vCPUs (AMD EPYC).", "phonopy, phonon spectrum and thermal properties from given force constants (24 atoms): 50 s on 1 vCPU (Intel Xeon).", "phonopy, phonon density of states from given force constants (24 atoms): 8 s on 1 vCPU (Intel Xeon).", "phonopy, phonon dispersion from given force constants (24 atoms): 1 s on 1 vCPU (Intel Xeon).", "Together these used 8.1 vCPU-hours."]}}